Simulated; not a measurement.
{"formula": "Sc2PtAl3", "space_group": "P6_3/mmc", "property": "magnetic ground state among collinear orders", "method": {"name": "r²SCAN", "program": "dft", "known_error": "On metals with no moment on V to Ni or in an f shell in our tests, it told rightly whether a magnet has a net moment or is an antiferromagnet in 4 of 7, gave moments to 7 of 18 that have no magnetic order, and made weak magnets' moments several times too large. Its competing phases and elements may have used any of our builds. Put on one zero, their energies agreed within 0.13 meV per atom in nine of ten, but about one magnetic run in fifty ended in another state."}, "notes": ["The moments are spins alone, and a site's is that within a sphere whose radius is about 0.4 of its atom's shortest bond.", "The values with spin–orbit coupling rest on a further run, with no atom moved and the spins started along c. All the others leave it out.", "The polarisation is averaged over about 0.1 eV."], "caution": "Some of these results are doubtful; see the notes after them.", "structure": {"cell": {"a": 5.326, "c": 8.437}, "sites": [["Sc", "4f", "1/3", "2/3", 0.0634], ["Pt", "2a", 0, 0, 0], ["Al", "6h", 0.8314, 0.6628, 0.25]], "relaxed_in": "r²SCAN", "starting_structure": "a calculated one from the Open Quantum Materials Database"}, "values": {"magnetic_order": "ferromagnetic", "kind_of_order_is_decided_in_this_method": true, "net_moment_μB_per_formula_unit": 1.06, "magnetisation_T": 0.12, "site_moments_μB": {"Sc": 0.32, "Pt": 0.05}, "spin_polarisation_at_fermi_level_percent": 60, "with_spin_orbit": {"sizes_of_spin_moments_μB": {"Sc": 0.31}, "net_spin_moment_μB_per_formula_unit": 1.02}, "without_it_on_the_same_k_points": {"sizes_of_spin_moments_μB": {"Sc": 0.31}, "net_spin_moment_μB_per_formula_unit": 1.03}, "list_of_orders": [{"order": "parallel spins", "energy_meV_per_magnetic_atom": 0}, {"order": "spins opposed in 2/3 of the Sc–Sc pairs at 3.26 Å and none at 6.24 Å (0.2 μB on Sc)", "energy_meV_per_magnetic_atom": 8.3}, {"order": "spins opposed in 1/3 of the Sc–Sc pairs at 3.26 Å and 2/3 at 6.24 Å (0.2 μB on Sc)", "energy_meV_per_magnetic_atom": 9.1}, {"order": "spins opposed in 1/3 of the Sc–Sc pairs at 3.26 Å and all at 6.24 Å (0.2 μB on Sc)", "energy_meV_per_magnetic_atom": 10.9}]}, "ground_state": {"method": "r²SCAN", "program": "dft", "energy_above_hull_meV_per_atom": 0}, "notes_on_the_results": {"notes": ["By their coarse meshes of k-points, the list's energies can be several meV off.", "DFT often gives a metal weak moments that the real one lacks, so this one's may not be real.", "This is the lowest state found from ten collinear starts. The list's distances and energies, per Sc, are from rougher runs with fewer k-points, on the structure relaxed from parallel spins. With the full k-points, and relaxed only where that promised a gain, the best other state lies 7.2 meV per Sc higher. The list leaves out the state without moments, which lies at +14.4."]}}